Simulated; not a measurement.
{"formula": "SrY2Se4", "space_group": "Pnma", "property": "infrared spectrum", "method": {"name": "r²SCAN+rVV10, from the harmonic vibrations at Γ and the Born charges, with the response to a field in r²SCAN", "program": "dft", "known_error": "In our tests of r²SCAN on 200 measured infrared and Raman lines of 41 crystals, half of the frequencies were within 1.6% and nine in ten within 7%, soft ones worst, but no intensity was compared with a measurement."}, "notes": ["By symmetry, the optical modes are 14Ag + 7B1g + 14B2g + 7B3g, seen in Raman spectra alone; 13B1u + 6B2u + 13B3u, seen in infrared spectra alone; and 7Au, seen in neither.", "Only a few kinds of bond are examined in naming a mode's motion, so it may also stretch others.", "The lines are at their harmonic, transverse frequencies. Stability away from Γ wasn't calculated. Intensities are areas, averaged over directions and for a mole of the formula as it's written. A relative one has the largest as 100, and is null where symmetry forbids the line. Brackets give the direction of the field that is absorbed. Only the main shares of the kinetic energy are given.", "The remaining notes are on the crystal's structure and ground state.", "The gap in r²SCAN+rVV10 is typically 20 to 30% too narrow, by our tests."], "structure": {"cell": {"a": 12.524, "b": 4.127, "c": 14.901}, "sites": [["Sr", "4c", 0.2409, 0.25, 0.1648], ["Y", "4c", 0.0643, 0.25, 0.3896], ["Y", "4c", 0.0826, 0.25, 0.9017], ["Se", "4c", 0.09, 0.25, 0.5782], ["Se", "4c", 0.2939, 0.25, 0.8265], ["Se", "4c", 0.3692, 0.25, 0.5298], ["Se", "4c", 0.4747, 0.25, 0.2843]], "relaxed_in": "r²SCAN+rVV10", "starting_structure": "a calculated one from the Materials Project"}, "values": {"infrared_active_lines": 32, "strongest_line_cm-1": 152, "its_intensity_km_per_mol": 605, "total_intensity_km_per_mol": 2202, "highest_polar_longitudinal_frequency_cm-1": 258, "lines": [{"frequency_cm-1": 37, "symmetry": "Ag", "relative_intensity": null, "raman_active": true, "kinetic_energy": "Se 58%, Y 32%"}, {"frequency_cm-1": 37, "symmetry": "B3u (∥ a)", "relative_intensity": 2, "raman_active": false, "kinetic_energy": "Se 60%, Y 32%"}, {"frequency_cm-1": 45, "symmetry": "Au", "relative_intensity": null, "raman_active": false, "kinetic_energy": "Se 56%, Y 40%"}, {"frequency_cm-1": 49, "symmetry": "B1u (∥ c)", "relative_intensity": 0, "raman_active": false, "kinetic_energy": "Se 50%, Y 33%, Sr 17%"}, {"frequency_cm-1": 53, "symmetry": "B1g", "relative_intensity": null, "raman_active": true, "kinetic_energy": "Se 46%, Y 33%, Sr 20%"}, {"frequency_cm-1": 54, "symmetry": "Au", "relative_intensity": null, "raman_active": false, "kinetic_energy": "Se 50%, Y 49%"}, {"frequency_cm-1": 57, "symmetry": "B3u (∥ a)", "relative_intensity": 0, "raman_active": false, "kinetic_energy": "Se 51%, Sr 26%, Y 23%"}, {"frequency_cm-1": 59, "symmetry": "B2u (∥ b)", "relative_intensity": 0, "raman_active": false, "kinetic_energy": "Se 50%, Y 49%"}, {"frequency_cm-1": 62, "symmetry": "B2g", "relative_intensity": null, "raman_active": true, "kinetic_energy": "Se 35%, Y 34%, Sr 31%"}, {"frequency_cm-1": 67, "symmetry": "B3g", "relative_intensity": null, "raman_active": true, "kinetic_energy": "Se 44%, Y 39%, Sr 17%"}, {"frequency_cm-1": 69, "symmetry": "B2g", "relative_intensity": null, "raman_active": true, "kinetic_energy": "Se 88%"}, {"frequency_cm-1": 69, "symmetry": "B3g", "relative_intensity": null, "raman_active": true, "kinetic_energy": "Y 47%, Se 46%"}, {"frequency_cm-1": 71, "symmetry": "B1u (∥ c)", "relative_intensity": 0, "raman_active": false, "kinetic_energy": "Se 40%, Sr 33%, Y 27%"}, {"frequency_cm-1": 71, "symmetry": "Ag", "relative_intensity": null, "raman_active": true, "kinetic_energy": "Se 48%, Sr 39%"}, {"frequency_cm-1": 72, "symmetry": "B1g", "relative_intensity": null, "raman_active": true, "kinetic_energy": "Se 46%, Y 43%"}, {"frequency_cm-1": 72, "symmetry": "Ag", "relative_intensity": null, "raman_active": true, "kinetic_energy": "Sr 65%, Se 23%"}, {"frequency_cm-1": 80, "symmetry": "B2g", "relative_intensity": null, "raman_active": true, "kinetic_energy": "Se 46%, Sr 33%, Y 21%"}, {"frequency_cm-1": 82, "symmetry": "Au", "relative_intensity": null, "raman_active": false, "kinetic_energy": "Sr 77%, Se 19%"}, {"frequency_cm-1": 84, "symmetry": "B1u (∥ c)", "relative_intensity": 1, "raman_active": false, "kinetic_energy": "Se 90%"}, {"frequency_cm-1": 86, "symmetry": "B3g", "relative_intensity": null, "raman_active": true, "kinetic_energy": "Sr 61%, Se 21%, Y 18%"}, {"frequency_cm-1": 89, "symmetry": "B3u (∥ a)", "relative_intensity": 16, "raman_active": false, "kinetic_energy": "Se 58%, Sr 26%, Y 16%"}, {"frequency_cm-1": 89, "symmetry": "Ag", "relative_intensity": null, "raman_active": true, "kinetic_energy": "Se 66%, Y 31%"}, {"frequency_cm-1": 92, "symmetry": "B1u (∥ c)", "relative_intensity": 2, "raman_active": false, "kinetic_energy": "Se 58%, Y 34%"}, {"frequency_cm-1": 93, "symmetry": "B1g", "relative_intensity": null, "raman_active": true, "kinetic_energy": "Sr 57%, Y 30%"}, {"frequency_cm-1": 94, "symmetry": "B2u (∥ b)", "relative_intensity": 0, "raman_active": false, "kinetic_energy": "Sr 76%, Y 17%"}, {"frequency_cm-1": 98, "symmetry": "B2g", "relative_intensity": null, "raman_active": true, "kinetic_energy": "Se 62%, Y 34%"}, {"frequency_cm-1": 98, "symmetry": "B3u (∥ a)", "relative_intensity": 0, "raman_active": false, "kinetic_energy": "Se 57%, Sr 23%, Y 19%"}, {"frequency_cm-1": 107, "symmetry": "B3u (∥ a)", "relative_intensity": 10, "raman_active": false, "kinetic_energy": "Sr 46%, Se 38%, Y 16%"}, {"frequency_cm-1": 109, "symmetry": "B2g", "relative_intensity": null, "raman_active": true, "kinetic_energy": "Sr 59%, Se 33%"}, {"frequency_cm-1": 114, "symmetry": "Ag", "relative_intensity": null, "raman_active": true, "kinetic_energy": "Se 58%, Y 27%"}, {"frequency_cm-1": 118, "symmetry": "B1u (∥ c)", "relative_intensity": 16, "raman_active": false, "kinetic_energy": "Sr 66%, Se 28%"}, {"frequency_cm-1": 119, "symmetry": "B1u (∥ c)", "relative_intensity": 0, "raman_active": false, "kinetic_energy": "Se 46%, Sr 45%"}, {"frequency_cm-1": 122, "symmetry": "Ag", "relative_intensity": null, "raman_active": true, "kinetic_energy": "Se 61%, Y 21%, Sr 17%"}, {"frequency_cm-1": 126, "symmetry": "Ag", "relative_intensity": null, "raman_active": true, "kinetic_energy": "Se 60%, Sr 28%"}, {"frequency_cm-1": 127, "symmetry": "B2g", "relative_intensity": null, "raman_active": true, "kinetic_energy": "Sr 44%, Se 36%, Y 21%"}, {"frequency_cm-1": 128, "symmetry": "B2u (∥ b)", "relative_intensity": 0, "raman_active": false, "kinetic_energy": "Se 97%"}, {"frequency_cm-1": 129, "symmetry": "B3u (∥ a)", "relative_intensity": 0, "raman_active": false, "kinetic_energy": "Sr 46%, Se 44%"}, {"frequency_cm-1": 130, "symmetry": "Au", "relative_intensity": null, "raman_active": false, "kinetic_energy": "Se 93%"}, {"frequency_cm-1": 133, "symmetry": "B1g", "relative_intensity": null, "raman_active": true, "kinetic_energy": "Se 99%"}, {"frequency_cm-1": 133, "symmetry": "B3g", "relative_intensity": null, "raman_active": true, "kinetic_energy": "Se 100%"}, {"frequency_cm-1": 134, "symmetry": "B2g", "relative_intensity": null, "raman_active": true, "kinetic_energy": "Se 75%, Y 22%"}, {"frequency_cm-1": 134, "symmetry": "B2u (∥ b)", "relative_intensity": 0, "raman_active": false, "kinetic_energy": "Se 92%"}, {"frequency_cm-1": 136, "symmetry": "B3u (∥ a)", "relative_intensity": 0, "raman_active": false, "kinetic_energy": "Se 82%, Y 17%"}, {"frequency_cm-1": 138, "symmetry": "Au", "relative_intensity": null, "raman_active": false, "kinetic_energy": "Se 83%"}, {"frequency_cm-1": 138, "symmetry": "B1u (∥ c)", "relative_intensity": 13, "raman_active": false, "kinetic_energy": "Se 84%"}, {"frequency_cm-1": 138, "symmetry": "B1g", "relative_intensity": null, "raman_active": true, "kinetic_energy": "Se 91%"}, {"frequency_cm-1": 140, "symmetry": "Ag", "relative_intensity": null, "raman_active": true, "kinetic_energy": "Se 85%"}, {"frequency_cm-1": 141, "symmetry": "B3g", "relative_intensity": null, "raman_active": true, "kinetic_energy": "Se 83%"}, {"frequency_cm-1": 142, "symmetry": "B2g", "relative_intensity": null, "raman_active": true, "kinetic_energy": "Se 92%"}, {"frequency_cm-1": 148, "symmetry": "B3u (∥ a)", "relative_intensity": 10, "raman_active": false, "kinetic_energy": "Se 83%, Y 17%", "motion": "stretches Y–Se"}, {"frequency_cm-1": 151, "symmetry": "Au", "relative_intensity": null, "raman_active": false, "kinetic_energy": "Se 50%, Y 50%", "motion": "stretches Y–Se"}, {"frequency_cm-1": 152, "symmetry": "B3g", "relative_intensity": null, "raman_active": true, "kinetic_energy": "Se 56%, Y 44%", "motion": "stretches Y–Se"}, {"frequency_cm-1": 152, "symmetry": "B2u (∥ b)", "relative_intensity": 100, "raman_active": false, "kinetic_energy": "Se 49%, Y 46%", "motion": "stretches Y–Se"}, {"frequency_cm-1": 153, "symmetry": "B1g", "relative_intensity": null, "raman_active": true, "kinetic_energy": "Se 52%, Y 44%", "motion": "stretches Y–Se"}, {"frequency_cm-1": 153, "symmetry": "B2g", "relative_intensity": null, "raman_active": true, "kinetic_energy": "Se 70%, Y 29%", "motion": "stretches Y–Se"}, {"frequency_cm-1": 157, "symmetry": "B1u (∥ c)", "relative_intensity": 10, "raman_active": false, "kinetic_energy": "Se 71%, Y 27%", "motion": "stretches Y–Se"}, {"frequency_cm-1": 163, "symmetry": "Ag", "relative_intensity": null, "raman_active": true, "kinetic_energy": "Se 71%, Y 24%"}, {"frequency_cm-1": 164, "symmetry": "B2g", "relative_intensity": null, "raman_active": true, "kinetic_energy": "Se 72%, Y 20%"}, {"frequency_cm-1": 166, "symmetry": "Au", "relative_intensity": null, "raman_active": false, "kinetic_energy": "Y 50%, Se 50%", "motion": "stretches Y–Se"}, {"frequency_cm-1": 166, "symmetry": "B2u (∥ b)", "relative_intensity": 33, "raman_active": false, "kinetic_energy": "Se 51%, Y 49%", "motion": "stretches Y–Se"}, {"frequency_cm-1": 167, "symmetry": "Ag", "relative_intensity": null, "raman_active": true, "kinetic_energy": "Se 71%, Y 27%", "motion": "stretches Y–Se"}, {"frequency_cm-1": 168, "symmetry": "B3g", "relative_intensity": null, "raman_active": true, "kinetic_energy": "Se 51%, Y 49%", "motion": "stretches Y–Se"}, {"frequency_cm-1": 168, "symmetry": "B1g", "relative_intensity": null, "raman_active": true, "kinetic_energy": "Se 52%, Y 48%", "motion": "stretches Y–Se"}, {"frequency_cm-1": 169, "symmetry": "B3u (∥ a)", "relative_intensity": 0, "raman_active": false, "kinetic_energy": "Se 68%, Y 32%", "motion": "stretches Y–Se"}, {"frequency_cm-1": 173, "symmetry": "Ag", "relative_intensity": null, "raman_active": true, "kinetic_energy": "Se 55%, Y 45%", "motion": "stretches Y–Se"}, {"frequency_cm-1": 174, "symmetry": "B1u (∥ c)", "relative_intensity": 19, "raman_active": false, "kinetic_energy": "Se 60%, Y 39%", "motion": "stretches Y–Se"}, {"frequency_cm-1": 179, "symmetry": "B1u (∥ c)", "relative_intensity": 32, "raman_active": false, "kinetic_energy": "Se 59%, Y 40%", "motion": "stretches Y–Se"}, {"frequency_cm-1": 180, "symmetry": "B3u (∥ a)", "relative_intensity": 57, "raman_active": false, "kinetic_energy": "Se 55%, Y 45%", "motion": "stretches Y–Se"}, {"frequency_cm-1": 182, "symmetry": "Ag", "relative_intensity": null, "raman_active": true, "kinetic_energy": "Se 65%, Y 33%", "motion": "stretches Y–Se"}, {"frequency_cm-1": 191, "symmetry": "B1u (∥ c)", "relative_intensity": 25, "raman_active": false, "kinetic_energy": "Se 72%, Y 27%", "motion": "stretches Y–Se"}, {"frequency_cm-1": 191, "symmetry": "B2g", "relative_intensity": null, "raman_active": true, "kinetic_energy": "Y 59%, Se 37%", "motion": "stretches Y–Se"}, {"frequency_cm-1": 201, "symmetry": "B2g", "relative_intensity": null, "raman_active": true, "kinetic_energy": "Se 56%, Y 40%", "motion": "stretches Y–Se"}, {"frequency_cm-1": 206, "symmetry": "B3u (∥ a)", "relative_intensity": 2, "raman_active": false, "kinetic_energy": "Se 64%, Y 35%", "motion": "stretches Y–Se"}, {"frequency_cm-1": 212, "symmetry": "B3u (∥ a)", "relative_intensity": 2, "raman_active": false, "kinetic_energy": "Y 49%, Se 47%", "motion": "stretches Y–Se"}, {"frequency_cm-1": 212, "symmetry": "B1u (∥ c)", "relative_intensity": 0, "raman_active": false, "kinetic_energy": "Y 59%, Se 37%", "motion": "stretches Y–Se"}, {"frequency_cm-1": 214, "symmetry": "B2g", "relative_intensity": null, "raman_active": true, "kinetic_energy": "Y 50%, Se 47%", "motion": "stretches Y–Se"}, {"frequency_cm-1": 215, "symmetry": "Ag", "relative_intensity": null, "raman_active": true, "kinetic_energy": "Y 77%, Se 19%", "motion": "stretches Y–Se"}, {"frequency_cm-1": 230, "symmetry": "Ag", "relative_intensity": null, "raman_active": true, "kinetic_energy": "Se 59%, Y 39%", "motion": "stretches Y–Se"}, {"frequency_cm-1": 232, "symmetry": "B1u (∥ c)", "relative_intensity": 10, "raman_active": false, "kinetic_energy": "Se 50%, Y 49%", "motion": "stretches Y–Se"}, {"frequency_cm-1": 234, "symmetry": "B3u (∥ a)", "relative_intensity": 0, "raman_active": false, "kinetic_energy": "Y 59%, Se 39%", "motion": "stretches Y–Se"}, {"frequency_cm-1": 242, "symmetry": "B2g", "relative_intensity": null, "raman_active": true, "kinetic_energy": "Se 53%, Y 44%", "motion": "stretches Y–Se"}]}, "ground_state": {"method": "r²SCAN+rVV10", "program": "dft", "energy_above_hull_meV_per_atom": 0, "magnetic_order": "none"}, "notes_on_the_results": {"notes": ["The Born charges, as means over directions and each element's atoms, are 2.64 for Sr, 3.80 for Y and −2.56 for Se. A line's dipole needn't follow from the mean Born charges, since their principal values run from −3.57 to −1.80 for Se."]}, "run_times": {"this_property": ["r²SCAN+rVV10 finite-difference Γ-point phonons with their ground state (28 atoms, 24 k-points): 4.7 min on 16 vCPUs (AMD EPYC).", "r²SCAN DFPT permittivity and Born charges with their ground state (28 atoms, 24 k-points, further k-points of its own for the field's response): 6.4 min on 4 vCPUs (Intel Xeon 6975P-C).", "Together these used 1.7 vCPU-hours."]}}